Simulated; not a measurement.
{"formula": "RhSbP", "space_group": "P2_1/c", "property": "refractive index and optical absorption", "method": {"name": "r²SCAN by independent particles, moved to HSE06's gap, without excitons, local fields, phonons or spin–orbit coupling", "program": "dft", "known_error": "In our tests on 54 crystals with direct gaps over 1.2 eV, it missed the refractive index measured below the gap by 3% on average, while Abbe numbers were about a quarter too high, and absorption near the edge was often only half the measured."}, "notes": ["If p, d or f levels of Sb form a band edge, spin–orbit coupling mixes them, which can brighten a weak or forbidden transition, though not one that parity forbids.", "The onsets share the error of HSE06's gap. In our tests on 13 compounds of Ru, Rh or Os without moments, to which it gave under 2.3 eV, HSE06's gap was always wider than the measured one, by 0.35 eV on average.", "Coordinates of k are in the reciprocal axes of the conventional cell."], "caution": "Some of these results are doubtful; see the notes after them.", "structure": {"cell": {"a": 6.239, "b": 6.199, "c": 6.256, "beta": 113.52}, "sites": [["Rh", "4e", 0.2058, 0.0158, 0.2032], ["Sb", "4e", 0.3421, 0.6237, 0.1402], ["P", "4e", 0.1488, 0.1364, 0.8273]], "relaxed_in": "r²SCAN", "starting_structure": "a calculated one from the Alexandria database"}, "values": {"refractive_index_at_long_wavelengths": 4.59, "electronic_permittivity": 21.1, "refractive_index_at_589_nm": 4.88, "refractive_index_at_589_nm_by_polarisation": {"along b": 4.47, "at 31° from c": 4.77, "at 54° from a": 5.39}, "birefringence_at_long_wavelengths": 0.248, "birefringence_at_589_nm": 0.912, "abbe_number": null, "onset_of_direct_absorption_at_1_per_μm_eV": 0.86, "onset_above_band_gap_eV": 0.13, "onset_of_direct_absorption_at_10_per_μm_eV": 1.37, "direct_absorption_at_589_nm_per_μm": 32, "efficiency_of_an_ideal_solar_cell_0.5_μm_thick_by_direct_absorption_percent": 21.1}, "ground_state": {"method": "r²SCAN", "program": "dft", "energy_above_hull_meV_per_atom": 0, "magnetic_order": "none"}, "notes_on_the_results": {"notes": ["Every transition is moved up by 0.26 eV, which makes the least direct gap 0.84 eV, as in HSE06. The band gap in HSE06 is 0.73 eV, and without phonons nothing is absorbed between the two.", "The transition across r²SCAN's least direct gap, at a point near k = (0.42, 0.48, −0.55), is weak: its Kane energy 2|p|²/m is 0.46 eV, as a mean over polarisations. Several states lie at each end, and the Kane energy is summed over those at one end. The first transition at that point whose mean Kane energy is 1 eV or more lies 0.50 eV higher.", "The polarisations' onsets lie close together: their spread, from where one reaches 1 per μm to where all do, is 0.07 eV.", "Up to 8 eV, the mean ε₂, smoothed, has a peak of 27 at 3.1 eV.", "Light of 589 nm lies above the direct gap, so the index there is the real part of a complex one, which we haven't tested and which can change fast with the wavelength. The mean index rises by 0.1816 from 656 to 486 nm, for an Abbe number of 21.3, which doesn't count, since the crystal absorbs at or near those wavelengths.", "Sunlight (AM1.5G) offers 58.8 mA/cm² above the band gap of 0.73 eV, of which a film 500 nm thick on a mirror, with no reflection at its front, absorbs 51.0 by direct transitions. With only the radiative loss of a perfect absorber with that gap, a film's efficiency would be 21.1%.", "Spin–orbit coupling, which is left out, narrows the least direct gap by 0.08 eV, and may move the onsets by as much.", "The remaining notes are on the crystal's structure and ground state.", "Without spin–orbit coupling, a narrow gap in r²SCAN of a compound of Sb, Te, Hg or Tl can be too wide as well as too narrow."]}, "run_times": {"this_property": ["HSE06 single point with band energies (12 atoms, 72 k-points, bands at 11 k-points): 45 s on 16 vCPUs (AMD EPYC).", "r²SCAN single point with independent-particle optics, 2 runs (12 atoms, 150 k-points): 27 s (1 k-point for the optics, 37 empty bands) and 18 min (64 empty bands) on 4 vCPUs (AMD EPYC).", "Together these used 87 vCPU-minutes."]}}